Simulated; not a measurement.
{"compound": "Cu(C10H11O2)2", "formula": "C20H22CuO4", "g_per_mol": 389.9, "ligands_with_charges_guessed_from_their_bond_lengths": {"C10H11O2": "CC(C)c1cccc([O-])c(=O)c1, bound by 2 O"}, "crystal": "The start is a measured structure (at 200 K, Arvanitis et al., 2004, doi:10.1107/S0108270104001957; COD 2013782). As it's used here, it's in P2_1/c and is made of molecules, with 2 C20H22CuO4 in a primitive cell.", "method": "Plane-wave PAW DFT in VASP 6.6.1, at 520 eV, without spin–orbit coupling. rev-vdW-DF2 relaxed the crystal, with its cell and in its starting symmetry unless a mode at Γ proved clearly unstable, and the free molecule. r²SCAN-D4, r²SCAN+rVV10 and, in all but the dearest crystals, PBE0-D4 are single points on those structures. The compound is taken to stay this crystal and to evaporate whole: melting, other crystal forms, the loss of a ligand and decomposition weren't calculated, so a value doesn't show that it can be sublimed. Each molecule is in a cube that keeps it over 9 Å from its images, with a dipole correction. The crystal's k-mesh is 3×2×1 for its energies, in a primitive cell of 6.8×8.6×15.0 Å. PBE0's exact exchange is cut off at 7 Å in both phases. No larger or smaller molecule was tried in the vapour. Its vibrations weren't calculated, so it has no vapour pressure, and the crystal's stability is untested.", "known_errors": ["In a check against measurements, rev-vdW-DF2 met our marks for enthalpies and temperatures, but missed our mark for changes between like compounds. They're mostly halides, carbonyls, cyclopentadienyls and β-diketonates, with no amide or alkoxide. Some vibrations, single points and gases' shapes were redone after its first scores.", "On 69 measured crystals the enthalpy's mean error was 13% in rev-vdW-DF2, 13% in r²SCAN-D4, 19% in r²SCAN+rVV10 and 11% in PBE0-D4, with biases of +8%, +3%, +17% and +3%. Part of that is the measurements', as two of one compound differ by 13% on average, in the 39 that have several. In rev-vdW-DF2 the change between 92 like pairs was off by 14 kJ/mol (81% of its mean size), with the right sign in 40 of the 53 changes of 10 kJ/mol or more.", "On 29, the kelvins at which a measured pressure is reached were off by 8%, 12%, 8% and 12%, in that order of methods, and the pressures by a mean 1.0, 1.6, 1.0 and 1.7 powers of ten. For the 16 metal-organics, hypothetical packings included, log10 of the calculated pressure over the measured one averaged +1.2, +1.9, +0.1 and +2.4, and 9 M(acac)3's entropies of sublimation were 12 to 20% too high, which r²SCAN+rVV10's high enthalpies offset.", "Hypothetical packings were off by 24% in 25 enthalpies and 15% in 6 temperatures, in rev-vdW-DF2. The worst temperature, ZrBr4's, was off by -44%.", "A second DFT program, our DFT code, repeated 44 early crystals' static energies on the same structures. It differed by a mean 1.5% in r²SCAN+rVV10, but was always lower in rev-vdW-DF2: by 4 to 7% for compounds with carbon, and by up to 18% for halides.", "In small crystals, 680 eV (six tested) or finer grids (five) moved the static energies by 0.6% at most. Another 3 Å on the least vacuum and the mesh's least repeat (eleven) moved them by up to 0.3%, or 2% in SbI3. A larger cell for the vibrations moved six crystals' entropies by up to 1.6%, and their lowest optical modes by up to 7%, but in 39 whose first cell had forces of over 0.04 eV/Å it moved the entropy by up to 6%, and in 17 of those a low mode by 10 to 58%. ", "For a random 30 early molecules of over 35 atoms, a longer search of the gas's shapes, from another seed, gained at most 0.6 kJ/mol (0.3% of the static energy). "], "spin": {"net_unpaired_electrons": "1", "about": "The lowest that was found in r²SCAN, for the molecule in its starting shape. It's held in both phases, with the crystal's molecules parallel.", "others_in_kJ_per_mol_above_it": {"3": 220}}, "sublimation": [{"change": "Cu(C10H11O2)2, crystal → Cu(C10H11O2)2, gas", "static_energy_kJ_per_mol": {"rev-vdW-DF2": 174.0, "r²SCAN-D4": 169.8, "r²SCAN+rVV10": 186.9, "PBE0-D4": 167.2, "range": "19.7 kJ/mol, 11% of their mean size"}, "enthalpy_at_298_K_kJ_per_mol_guessed_as_2RT_less": {"rev-vdW-DF2": 169.0, "r²SCAN-D4": 164.8, "r²SCAN+rVV10": 181.9, "PBE0-D4": 162.2, "range": "19.7 kJ/mol, 12% of their mean size"}}], "parts_of_the_first_static_energy_kJ_per_mol": {"parting_the_rigid_molecules_in_rev-vdW-DF2": 178.1, "their_relaxing_in_the_gas_in_rev-vdW-DF2": -4.2, "the_D4_term_of_r²SCAN-D4": 103.8, "the_D4_term_of_PBE0-D4": 180.7}, "in_rev-vdW-DF2": {"mean_bonds_Å": {"measured": {"Cu–O": 1.916}, "relaxed_crystal": {"Cu–O": 1.93}, "gas": {"Cu–O": 1.925}}, "crystal": {"density_g_per_cm3": 1.502, "short_contacts_between_molecules_Å": {"H···H": 2.02, "C···C": 3.31, "O···H": 2.49, "Cu···C": 3.24}, "space_group": "P2_1/c", "hall_symbol": "-P 2ybc", "cell_Å_and_degrees": [8.589, 6.819, 14.965, 90.0, 100.388, 90.0], "fractional_sites": "Cu 0.0000 0.5000 0.5000; O 0.8571 0.3001 0.4427; O 0.1567 0.3491 0.4520; C 0.8917 0.8200 0.3376; C 0.8421 0.9910 0.3749; C 0.0422 0.7618 0.3254; C 0.2067 0.0517 0.3861; C 0.9301 0.1562 0.4103; C 0.1008 0.1841 0.4152; C 0.1858 0.8640 0.3481; C 0.4137 0.8734 0.2630; C 0.4508 0.7242 0.4208; C 0.3349 0.7594 0.3313; H 0.7975 0.7130 0.3151; H 0.7165 0.0008 0.3793; H 0.0495 0.6160 0.2959; H 0.3280 0.1090 0.3988; H 0.5227 0.7993 0.2521; H 0.3348 0.8881 0.1965; H 0.4481 0.0211 0.2891; H 0.4985 0.8641 0.4513; H 0.3921 0.6476 0.4704; H 0.5522 0.6350 0.4091; H 0.2979 0.6147 0.3019"}, "gas": {"Cu(C10H11O2)2": {"search": "The learned potential OrbMol-v2 relaxed 24 shaken starts, with any groups turned, and no other isomer tried. DFT relaxed the shape that it has in the crystal's start, and the potential's lowest. They ended within 0.3 kJ/mol.", "ligand_atoms_at_bonding_distance": "Cu has 4 O", "dipole_D": 0.0, "structure_Å": "Cu 0.000 0.000 0.000; O -0.969 1.031 -1.306; O 0.969 -1.031 1.306; O 1.543 0.764 -0.860; O -1.543 -0.764 0.860; C -0.169 3.313 -4.057; C 0.169 -3.313 4.057; C -0.778 2.507 -3.101; C 0.778 -2.507 3.101; C 1.181 3.566 -4.301; C -1.181 -3.566 4.301; C 2.295 2.176 -2.548; C -2.295 -2.176 2.548; C -0.196 1.710 -2.099; C 0.196 -1.710 2.099; C 1.244 1.559 -1.846; C -1.244 -1.559 1.846; C 2.302 3.061 -3.629; C -2.302 -3.061 3.629; C 4.431 4.306 -3.047; C 4.509 2.346 -4.651; C -4.431 -4.306 3.047; C -4.509 -2.346 4.651; C 3.671 3.521 -4.125; C -3.671 -3.521 4.125; H -0.864 3.833 -4.725; H 0.864 -3.833 4.725; H -1.872 2.468 -3.106; H 1.872 -2.468 3.106; H 1.391 4.251 -5.128; H -1.391 -4.251 5.128; H 3.271 1.885 -2.146; H -3.271 -1.885 2.146; H 5.378 4.693 -3.454; H 3.839 5.158 -2.681; H 4.674 3.668 -2.183; H 4.754 1.637 -3.845; H 3.971 1.792 -5.436; H 5.456 2.713 -5.074; H -5.378 -4.693 3.454; H -3.839 -5.158 2.681; H -4.674 -3.668 2.183; H -4.754 -1.637 3.845; H -3.971 -1.792 5.436; H -5.456 -2.713 5.074; H 3.491 4.206 -4.972; H -3.491 -4.206 4.972"}}}, "run_times": ["r²SCAN single point on a molecule, to choose its spin, in VASP, 2 runs (47 atoms): 181 to 303 s each on 16 vCPUs (AMD EPYC).", "rev-vdW-DF2 relaxation of a crystal and its cell in VASP (94 atoms): 1,305 s on 16 vCPUs (AMD EPYC).", "single points on a crystal, up to r²SCAN+rVV10, in VASP (94 atoms): 991 s on 16 vCPUs (AMD EPYC).", "single points on a crystal, up to PBE0, in VASP (94 atoms): 3,492 s on 32 vCPUs (AMD EPYC).", "rev-vdW-DF2 single point on a molecule in its crystal's shape, in VASP (47 atoms): 604 s on 16 vCPUs (AMD EPYC).", "a search of a molecule's shapes, with the learned potential OrbMol-v2 (47 atoms): 84 s on 8 vCPUs (AMD EPYC).", "rev-vdW-DF2 relaxation of a molecule in VASP, 2 runs (47 atoms): 645 to 1,234 s each on 16 vCPUs (AMD EPYC).", "single points on a molecule, up to r²SCAN+rVV10, in VASP (47 atoms): 4,584 s on 16 vCPUs (AMD EPYC).", "single points on a molecule, up to PBE0, in VASP (47 atoms): 4,882 s on 16 vCPUs (AMD EPYC)."]}